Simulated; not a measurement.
{"formula": "Tl2BiP2S7", "space_group": "C2/c", "property": "refractive index and optical absorption", "method": {"name": "r²SCAN with spin–orbit coupling, by independent particles, with the shift that would give HSE06's gap without the coupling, and without excitons, local fields or phonons", "program": "dft", "known_error": "In our tests it missed 15 measured gaps of compounds of Tl, Pb or Bi by 0.4 eV on average, mostly too low, and eight refractive indices were 4% too high."}, "notes": ["Each transition is smeared by 0.1 eV, which limits how well an onset is placed.", "Local fields, which are strong in a molecule or a molecular ion, would lower the index most along its bonds, and can halve the birefringence.", "The remaining notes are on the crystal's structure and ground state.", "Without spin–orbit coupling, the gap in r²SCAN+rVV10 of a compound of Pb, Bi or Po can be far wider than the real one, as it is in PbTe and Bi₂Te₃.", "With spin–orbit coupling a gap in r²SCAN+rVV10 is usually too narrow, so it needn't be nearer the real one than the gap without."], "caution": "The crystal's structure or ground state is in some doubt; see the notes after the results.", "values": {"refractive_index_at_long_wavelengths": 2.68, "electronic_permittivity": 7.17, "refractive_index_at_589_nm": 3.02, "refractive_index_at_589_nm_by_polarisation": {"at 49° from c": 2.85, "along b": 3.03, "at 18° from a": 3.18}, "birefringence_at_long_wavelengths": 0.205, "birefringence_at_589_nm": 0.321, "abbe_number": null, "onset_of_direct_absorption_at_1_per_μm_eV": 2.34, "onset_above_band_gap_eV": 0.08, "onset_of_direct_absorption_at_10_per_μm_eV": 2.62, "direct_absorption_at_589_nm_per_μm": 0, "efficiency_of_an_ideal_solar_cell_0.5_μm_thick_by_direct_absorption_percent": 14.7}, "structure": {"cell": {"a": 23.042, "b": 6.69, "c": 18.422, "beta": 121.01}, "sites": [["Tl", "8f", 0.0095, 0.0288, 0.3831], ["Tl", "8f", 0.1799, 0.4966, 0.5258], ["Bi", "8f", 0.1616, 0.4525, 0.7452], ["P", "8f", 0.049, 0.4773, 0.811], ["P", "8f", 0.163, 0.0065, 0.1351], ["S", "8f", 0.0256, 0.48, 0.9006], ["S", "8f", 0.098, 0.2237, 0.8095], ["S", "8f", 0.0986, 0.2301, 0.5842], ["S", "8f", 0.1013, 0.2804, 0.308], ["S", "8f", 0.1051, 0.257, 0.1005], ["S", "8f", 0.218, 0.032, 0.765], ["S", "8f", 0.2288, 0.0124, 0.0911]], "relaxed_in": "r²SCAN+rVV10", "starting_structure": "a measured one from the Crystallography Open Database"}, "ground_state": {"method": "r²SCAN+rVV10", "program": "dft", "energy_above_hull_meV_per_atom": 0, "magnetic_order": "none"}, "notes_on_the_results": {"notes": ["Every transition is moved up by 0.47 eV, which without the coupling would make the least direct gap 2.89 eV, as in HSE06. The coupling narrows r²SCAN's least direct gap by 0.55 eV, to 1.87 eV, which the shift makes 2.34 eV. It narrows r²SCAN's band gap by 0.53 eV, and the same change turns the 2.78 eV in HSE06 into 2.25 eV.", "The polarisations' onsets lie close together: their spread, from where one reaches 1 per μm to where all do, is 0.05 eV.", "Up to 9 eV, the mean ε₂, smoothed by 0.1 eV, has peaks of 5.1 at 3.0 eV and 9.8 at 5.1 eV.", "The mean index rises by 0.4787 from 656 to 486 nm, for an Abbe number of 4.2, which doesn't count, since the crystal absorbs at or near those wavelengths.", "Sunlight (AM1.5G) offers 9.7 mA/cm² above the band gap of 2.25 eV, of which a film 500 nm thick on a mirror, with no reflection at its front, absorbs 8.2 by direct transitions. With only the radiative loss of a perfect absorber with that gap, a film's efficiency would be 14.7%.", "Without the coupling, by the same functional and shift, absorption would reach 1 per μm at 2.93 eV, which is 0.15 eV above its band gap of 2.78 eV; the spread between polarisations would be 0.12 eV; the index at 589 nm would be 2.82; the Abbe number would be 8.8; a film's efficiency would be 5.2%.", "The remaining notes are on the crystal's structure and ground state.", "The ground state's band edges weren't searched for again with spin–orbit coupling, so its gap with that may be too wide."]}, "run_times": {"this_property": ["r²SCAN single point, 2 runs (48 atoms): 9 s (10 k-points) and 17 s (36 k-points) on 16 vCPUs (AMD EPYC).", "r²SCAN single point with band energies, 3 runs (48 atoms, 10 k-points): from 16 s (bands at 11 k-points) to 32 s (bands at 43 k-points) on 16 vCPUs (AMD EPYC), summing to 71 s.", "HSE06 single point with band energies (48 atoms, 5 k-points, bands at 10 k-points): 97 s on 32 vCPUs (AMD EPYC).", "r²SCAN+SOC single point with band energies (48 atoms, 10 k-points, with a search for the band edges over many further k-points): 55 s on 16 vCPUs (AMD EPYC).", "r²SCAN+SOC single point with independent-particle optics (48 atoms, 10 k-points, 80-point k-mesh for the optics, 810 bands): 13 min on 16 vCPUs (AMD EPYC).", "r²SCAN single point with independent-particle optics, 2 runs (48 atoms, 405 bands): 92 s (10 k-points, 80-point k-mesh for the optics) and 94 s (24 k-points, 12-point k-mesh for the optics, k·p interpolation between the k-points) on 16 vCPUs (AMD EPYC).", "Together these used 5.9 vCPU-hours."]}}